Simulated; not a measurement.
{"material": "amorphous Ga₉Se₈₂S₉", "family": "infrared chalcogenide glasses", "design": {"base": "Se", "second": "Ga", "second_percent": 9, "third": "S", "third_percent": 9, "fourth": null, "fourth_percent": 0}, "nominal_atomic_percent": {"Ga": 9.0, "S": 9.0, "Se": 82.0}, "method": "One cell of this glass. A learned potential (a NEP) made a melt of about 100 atoms at 1400 K. The DFT code then cooled it on r²SCAN+rVV10's own forces, from 1200 to 300 K at 14 K/ps under 0.3 GPa, at Γ, with large-core PAW datasets, a cutoff of 300 eV, a smearing of 0.15 eV, steps of 7 fs and a loose convergence of the electrons. It then relaxed the atoms and the volume at 0 K, with its usual datasets. One cell's values scatter about the glass's. The load was chosen to bring six trial glasses near their measured densities when a learned potential cooled them. So fast a quench leaves more disorder than a real glass has, and the composition may really crystallise or unmix. The DFT code calculated the cells in r²SCAN+rVV10 at Γ, without spin. A cell counts as relaxed if no force is over 0.15 eV/Å. A learned potential proposes how the ions follow a strain or a field, and directions in which it slides are pinned. That can leave one cell's modulus a fifth too high. The moduli are Voigt's averages, an upper bound. Neighbours are counted within 0.4 Å of the sum of their covalent radii but not across four-membered rings, and their means are over the atoms. The mean bond length averages each kind of bond's median. The formation energy is from the elements' crystals, in the same build and at the same cutoff but on their own k-meshes, with no correction. The electrons' responses are plain r²SCAN's. ε∞ and the Born charges are by perturbation theory, on a shifted 2×2×2 mesh. The spectrum is the DFT code's, of independent electrons on a 2×2×2 mesh, with the empty bands raised by HSE06's shift. Tauc's line is fitted where α is 100,000 to 400,000 per cm. The index is at 1550 nm, from that spectrum alone. The index leaves out the defects' absorption, below the Tauc gap or under 0.25 eV in r²SCAN. From that cut up to the foot of the range of Tauc's fit, or to 0.2 eV above the cut if that is higher, ε₂ is capped by a curve of Tauc's form, (1 − cut/E)², which is scaled to meet the spectrum there, so that ε₂ falls to zero with no step. That shape is a choice. The cut, and the share of ε₂ that the cap keeps, are the whole glass's. A nearly gapless cell's index can be a fifth from the others'. The gap between a cell's HSE06 levels is left out where its gap at Γ in r²SCAN+rVV10 is under 0.25 eV, as such a cell may have a lower state with spin.", "check_against_measurements": "None of these values has been checked against measurements.", "atoms_in_the_cell": {"Ga": 8, "S": 9, "Se": 80}, "density_g_per_cm3": 4.182, "youngs_modulus_gpa": null, "mean_coordination": 2.227, "mean_bond_length_angstrom": 2.349, "formation_energy_ev_per_atom": -0.038, "refractive_index": 2.625, "tauc_gap_ev": 1.52, "bulk_modulus_gpa": null, "shear_modulus_gpa": null, "hse06_gap_between_levels_at_gamma_ev": null, "failures": ["It gave no response to a field. Its gap in r²SCAN is under 0.25 eV, at Γ or on a 2×2×2 mesh, which is too narrow for a response to a field."], "structure_relaxed_by_dft": {"cubic_cell_side_angstrom": 14.169, "positions_angstrom": {"Ga": [[8.19, 2.106, 10.629], [0.198, 3.316, 0.891], [5.939, 10.505, 7.453], [5.043, 10.14, 3.658], [13.604, 10.535, 7.839], [6.809, 12.643, 2.282], [2.768, 10.479, 6.794], [4.309, 13.879, 4.392]], "S": [[4.757, 8.778, 13.982], [10.668, 6.399, 3.048], [2.284, 0.248, 1.697], [7.465, 11.933, 8.3], [0.948, 2.252, 13.219], [0.73, 8.634, 8.204], [7.384, 1.244, 12.556], [5.028, 11.295, 1.815], [6.322, 2.805, 13.285]], "Se": [[11.147, 2.447, 13.592], [8.391, 5.68, 5.773], [8.955, 10.169, 3.977], [11.358, 4.775, 13.482], [10.218, 7.023, 5.116], [8.059, 12.315, 0.286], [9.69, 13.952, 0.634], [11.619, 7.192, 8.455], [3.656, 7.096, 13.027], [12.31, 1.774, 11.66], [12.866, 11.185, 10.06], [11.592, 8.194, 12.951], [12.67, 3.596, 6.951], [2.157, 4.689, 7.021], [0.719, 10.241, 3.065], [5.773, 4.063, 7.569], [11.892, 2.86, 3.38], [10.756, 0.935, 4.18], [8.59, 3.063, 2.009], [2.391, 8.2, 11.378], [8.461, 4.468, 10.577], [14.108, 13.098, 13.435], [7.009, 8.745, 4.193], [13.786, 8.171, 13.852], [4.27, 5.62, 6.649], [3.78, 0.589, 11.91], [10.514, 1.039, 10.277], [13.832, 1.747, 2.603], [3.63, 8.119, 3.738], [6.297, 5.246, 11.213], [10.593, 11.648, 9.486], [1.412, 3.512, 5.101], [9.298, 3.53, 5.744], [2.239, 13.824, 8.583], [5.961, 0.638, 3.021], [6.022, 5.708, 1.07], [11.818, 5.638, 10.327], [13.963, 6.152, 11.026], [12.562, 11.593, 0.188], [8.108, 12.313, 4.294], [1.245, 4.421, 10.27], [9.922, 13.032, 11.196], [9.306, 7.272, 1.534], [3.731, 1.418, 9.747], [0.878, 5.317, 3.724], [2.023, 13.62, 3.755], [6.042, 13.614, 8.722], [10.48, 3.588, 7.807], [2.288, 8.374, 5.672], [1.753, 12.56, 10.465], [11.556, 10.092, 6.66], [5.971, 7.003, 9.662], [0.954, 12.013, 6.683], [13.694, 1.766, 8.04], [7.931, 4.168, 0.227], [11.953, 10.64, 4.412], [2.184, 4.735, 1.728], [3.818, 3.123, 2.333], [12.967, 8.824, 3.344], [6.731, 8.43, 6.519], [7.79, 8.445, 9.995], [4.038, 10.138, 8.792], [13.634, 6.963, 7.387], [12.447, 13.842, 5.197], [11.424, 12.867, 1.786], [1.019, 9.642, 12.641], [7.163, 10.066, 11.585], [12.22, 0.028, 7.485], [2.122, 8.955, 1.869], [4.153, 1.143, 6.391], [6.922, 8.797, 13.547], [7.587, 1.157, 8.448], [2.228, 3.812, 12.297], [3.942, 12.471, 11.374], [12.914, 5.211, 1.048], [5.549, 4.626, 3.006], [6.01, 2.452, 5.857], [2.0, 12.715, 0.328], [10.274, 9.155, 0.483], [4.67, 11.588, 5.543]]}}, "notes_on_the_results": {"why_null": "Values of hse06_gap_between_levels_at_gamma_ev that aren't known to be sound are left out. Values of youngs_modulus_gpa, bulk_modulus_gpa and shear_modulus_gpa that aren't known to be sound are left out."}, "run_times": ["melt and quench on a learned NEP in LAMMPS, and an anneal on PET-MAD-S 1.6, of which only 4 hot melts are used here, 6 runs (97 to 103 atoms): 897 to 1,185 s each on 4 vCPUs (AMD EPYC).", "r²SCAN+rVV10 dynamics in the DFT code, for one of a quench's four stages, 16 runs (97 to 103 atoms): 247 to 426 s each on one H100.", "r²SCAN+rVV10 relaxation, 4 runs (97 to 103 atoms): 176 to 800 s each on 8 vCPUs (Intel Xeon).", "r²SCAN optical spectrum and HSE06 levels in the DFT code, 4 runs (97 to 103 atoms): 178 to 274 s each on 16 vCPUs (Intel Xeon).", "r²SCAN+rVV10 elastic constants in the DFT code, with the ions' moves proposed by the learned potential PET-MAD-S 1.6, 4 runs (97 to 103 atoms): 193 to 583 s each on 16 vCPUs (AMD EPYC, Intel Xeon).", "r²SCAN response to a field in the DFT code, 2 runs (97 to 103 atoms): 22 to 23 s each on one H100.", "r²SCAN+rVV10 force constants in the DFT code, along moves proposed by the learned potential PET-MAD-S 1.6, 2 runs (97 to 103 atoms): 139 to 157 s each on 16 vCPUs (AMD EPYC)."]}